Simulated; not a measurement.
{"series": "Ions by the loss of NH2 from Zr(NH2)₃₋ₙ(NMe2)ₙ, in the gas", "what_changes": "the number of NH2 ligands that NMe2 replaces, n", "about": "These values are gathered from the members' own records, and the series may have further members that aren't given here. A pair of members is compared in the methods that have both. The methods disagree on it if two put it in opposite orders, each by more than any stated margin, and it's otherwise too close to tell if one is within that margin. Signs are counted likewise. A percentage is null where the mean size is within the margin. Agreement between methods doesn't show that they're right.", "quantities": [{"quantity": "the threshold at 0 K of dissociative attachment, with the electron on what is lost, in eV", "methods_and_checks": ["A threshold is the least energy that an electron has to bring for the parts at rest, with no barrier or resonance calculated, and a negative one means that the step gives out energy. Single points in PySCF, in a triple-zeta basis with diffuse functions (quadruple zeta for CCSD(T)), on ωB97X-D3(BJ) structures, with a shared spin–orbit shift and, unless the value is vertical, zero-point energy. A member may never have been made. Each ion has the lowest form that any start reached. Other isomers weren't searched for, and may lie lower. Thresholds of attachment aren't checked against measurements."], "members": [{"member": "e⁻ + Zr(NH2)3 → Zr(NH2)2 + NH2⁻", "note": "The methods disagree on the spin of Zr(NH2)2: the triplet is lower in PBE0-D3(BJ) and r²SCAN-D4, by up to 0.05 eV. The relaxed Zr(NH2)2 is taken as the singlet in every method. In ωB97M-V, Zr(NH2)2 is a mixture of spins (⟨S²⟩ is 0.58, against 0.00 for a pure singlet), and no energy is corrected for that.", "ωB97M-V": 3.81, "PBE0-D3(BJ)": 3.9, "r²SCAN-D4": 3.87, "B2GP-PLYP-D3(BJ)": 3.91, "CCSD(T)": 3.8}, {"member": "e⁻ + Zr(NH2)2(NMe2) → Zr(NH2)(NMe2) + NH2⁻", "note": "The methods disagree on the spin of Zr(NH2)(NMe2): the triplet is lower in PBE0-D3(BJ) and r²SCAN-D4, by up to 0.04 eV. The relaxed Zr(NH2)(NMe2) is taken as the singlet in every method. In ωB97M-V, Zr(NH2)(NMe2) is a mixture of spins (⟨S²⟩ is 0.56, against 0.00 for a pure singlet), and no energy is corrected for that.", "ωB97M-V": 3.82, "PBE0-D3(BJ)": 3.9, "r²SCAN-D4": 3.85, "B2GP-PLYP-D3(BJ)": 3.91, "CCSD(T)": 3.79}, {"member": "e⁻ + Zr(NH2)(NMe2)2 → Zr(NMe2)2 + NH2⁻", "note": "The methods disagree on the spin of Zr(NMe2)2: the triplet is lower in r²SCAN-D4, by up to 0.03 eV. The relaxed Zr(NMe2)2 is taken as the singlet in every method. In ωB97M-V, Zr(NMe2)2 is a mixture of spins (⟨S²⟩ is 0.52, against 0.00 for a pure singlet), and no energy is corrected for that.", "ωB97M-V": 3.76, "PBE0-D3(BJ)": 3.84, "r²SCAN-D4": 3.78, "B2GP-PLYP-D3(BJ)": 3.86}], "agreement": {"margin": 0.05, "all methods": {"on_each_member's_sign": {"agree": 3, "disagree": 0}, "on_each_pair's_order": {"agree": 0, "disagree": 0, "too_close_to_tell": 3}}, "PBE0-D3(BJ) against ωB97M-V": {"on_each_member's_sign": {"agree": 3, "disagree": 0}, "on_each_pair's_order": {"agree": 1, "disagree": 0, "too_close_to_tell": 2}, "mean_difference": 0.0833, "mean_absolute_difference_as_percent_of_the_mean_size": 2.2, "mean_absolute_difference_in_changes_between_members_as_percent_of_their_mean_size": null}, "r²SCAN-D4 against ωB97M-V": {"on_each_member's_sign": {"agree": 3, "disagree": 0}, "on_each_pair's_order": {"agree": 1, "disagree": 0, "too_close_to_tell": 2}, "mean_difference": 0.0367, "mean_absolute_difference_as_percent_of_the_mean_size": 1.0, "mean_absolute_difference_in_changes_between_members_as_percent_of_their_mean_size": null}, "B2GP-PLYP-D3(BJ) against ωB97M-V": {"on_each_member's_sign": {"agree": 3, "disagree": 0}, "on_each_pair's_order": {"agree": 0, "disagree": 0, "too_close_to_tell": 3}, "mean_difference": 0.0967, "mean_absolute_difference_as_percent_of_the_mean_size": 2.5, "mean_absolute_difference_in_changes_between_members_as_percent_of_their_mean_size": null}, "CCSD(T) against ωB97M-V": {"on_each_member's_sign": {"agree": 2, "disagree": 0}, "on_each_pair's_order": {"agree": 0, "disagree": 0, "too_close_to_tell": 1}, "mean_difference": -0.02, "mean_absolute_difference_as_percent_of_the_mean_size": 0.5, "mean_absolute_difference_in_changes_between_members_as_percent_of_their_mean_size": null}}}, {"quantity": "the threshold at 0 K of dissociative ionisation, in eV", "methods_and_checks": ["A threshold is the least energy that an electron has to bring for the parts at rest, with no barrier or resonance calculated, and a negative one means that the step gives out energy. Single points in PySCF, in a triple-zeta basis with diffuse functions (quadruple zeta for CCSD(T)), on ωB97X-D3(BJ) structures, with a shared spin–orbit shift and, unless the value is vertical, zero-point energy. A member may never have been made. Each ion has the lowest form that any start reached. Other isomers weren't searched for, and may lie lower. The check that follows covers only the members that are marked as within it. On 16 measured thresholds of dissociative ionisation (of halomethanes, three hydrides and three carbonyls), ωB97M-V is off by a mean of 0.25 eV (2.1%), which passes the limit of 3% that was set beforehand, as do its trends."], "members": [{"member": "e⁻ + Zr(NH2)3 → Zr(NH2)2⁺ + NH2 + 2 e⁻", "ωB97M-V": 10.46, "PBE0-D3(BJ)": 10.37, "r²SCAN-D4": 10.32, "B2GP-PLYP-D3(BJ)": 10.47, "CCSD(T)": 10.57}, {"member": "e⁻ + Zr(NH2)2(NMe2) → Zr(NH2)(NMe2)⁺ + NH2 + 2 e⁻", "ωB97M-V": 10.15, "PBE0-D3(BJ)": 10.04, "r²SCAN-D4": 9.98, "B2GP-PLYP-D3(BJ)": 10.12, "CCSD(T)": 10.21}, {"member": "e⁻ + Zr(NH2)(NMe2)2 → Zr(NMe2)2⁺ + NH2 + 2 e⁻", "ωB97M-V": 9.92, "PBE0-D3(BJ)": 9.79, "r²SCAN-D4": 9.74, "B2GP-PLYP-D3(BJ)": 9.83}], "agreement": {"margin": 0.05, "all methods": {"on_each_member's_sign": {"agree": 3, "disagree": 0}, "on_each_pair's_order": {"agree": 3, "disagree": 0}}, "PBE0-D3(BJ) against ωB97M-V": {"on_each_member's_sign": {"agree": 3, "disagree": 0}, "on_each_pair's_order": {"agree": 3, "disagree": 0}, "mean_difference": -0.11, "mean_absolute_difference_as_percent_of_the_mean_size": 1.1, "mean_absolute_difference_in_changes_between_members_as_percent_of_their_mean_size": 7.4}, "r²SCAN-D4 against ωB97M-V": {"on_each_member's_sign": {"agree": 3, "disagree": 0}, "on_each_pair's_order": {"agree": 3, "disagree": 0}, "mean_difference": -0.163, "mean_absolute_difference_as_percent_of_the_mean_size": 1.6, "mean_absolute_difference_in_changes_between_members_as_percent_of_their_mean_size": 7.4}, "B2GP-PLYP-D3(BJ) against ωB97M-V": {"on_each_member's_sign": {"agree": 3, "disagree": 0}, "on_each_pair's_order": {"agree": 3, "disagree": 0}, "mean_difference": -0.0367, "mean_absolute_difference_as_percent_of_the_mean_size": 0.4, "mean_absolute_difference_in_changes_between_members_as_percent_of_their_mean_size": 18.5}, "CCSD(T) against ωB97M-V": {"on_each_member's_sign": {"agree": 2, "disagree": 0}, "on_each_pair's_order": {"agree": 1, "disagree": 0}, "mean_difference": 0.085, "mean_absolute_difference_as_percent_of_the_mean_size": 0.8, "mean_absolute_difference_in_changes_between_members_as_percent_of_their_mean_size": 16.1}}}, {"quantity": "the threshold at 0 K of dissociative attachment, with the electron on what remains, in eV", "methods_and_checks": ["A threshold is the least energy that an electron has to bring for the parts at rest, with no barrier or resonance calculated, and a negative one means that the step gives out energy. Single points in PySCF, in a triple-zeta basis with diffuse functions (quadruple zeta for CCSD(T)), on ωB97X-D3(BJ) structures, with a shared spin–orbit shift and, unless the value is vertical, zero-point energy. A member may never have been made. Each ion has the lowest form that any start reached. Other isomers weren't searched for, and may lie lower. Thresholds of attachment aren't checked against measurements."], "members": [{"member": "e⁻ + Zr(NH2)3 → Zr(NH2)2⁻ + NH2", "note": "In the reference determinant of B2GP-PLYP-D3(BJ), Zr(NH2)2⁻ is a mixture of spins (⟨S²⟩ is 0.95, against 0.75 for a pure doublet), which makes B2GP-PLYP-D3(BJ) less sure.", "ωB97M-V": 4.0, "PBE0-D3(BJ)": 3.99, "r²SCAN-D4": 4.0, "B2GP-PLYP-D3(BJ)": 4.05, "CCSD(T)": 3.9}, {"member": "e⁻ + Zr(NH2)2(NMe2) → Zr(NH2)(NMe2)⁻ + NH2", "note": "In the reference determinant of B2GP-PLYP-D3(BJ), Zr(NH2)(NMe2)⁻ is a mixture of spins (⟨S²⟩ is 0.98, against 0.75 for a pure doublet), which makes B2GP-PLYP-D3(BJ) less sure.", "ωB97M-V": 4.03, "PBE0-D3(BJ)": 4.01, "r²SCAN-D4": 4.0, "B2GP-PLYP-D3(BJ)": 4.11, "CCSD(T)": 3.95}, {"member": "e⁻ + Zr(NH2)(NMe2)2 → Zr(NMe2)2⁻ + NH2", "note": "In the reference determinant of B2GP-PLYP-D3(BJ), Zr(NMe2)2⁻ is a mixture of spins (⟨S²⟩ is 0.98, against 0.75 for a pure doublet), which makes B2GP-PLYP-D3(BJ) less sure.", "ωB97M-V": 4.08, "PBE0-D3(BJ)": 4.06, "r²SCAN-D4": 4.0, "B2GP-PLYP-D3(BJ)": 4.18}], "agreement": {"margin": 0.05, "all methods": {"on_each_member's_sign": {"agree": 3, "disagree": 0}, "on_each_pair's_order": {"agree": 0, "disagree": 0, "too_close_to_tell": 3}}, "PBE0-D3(BJ) against ωB97M-V": {"on_each_member's_sign": {"agree": 3, "disagree": 0}, "on_each_pair's_order": {"agree": 1, "disagree": 0, "too_close_to_tell": 2}, "mean_difference": -0.0167, "mean_absolute_difference_as_percent_of_the_mean_size": 0.4, "mean_absolute_difference_in_changes_between_members_as_percent_of_their_mean_size": 12.5}, "r²SCAN-D4 against ωB97M-V": {"on_each_member's_sign": {"agree": 3, "disagree": 0}, "on_each_pair's_order": {"agree": 0, "disagree": 0, "too_close_to_tell": 3}, "mean_difference": -0.0367, "mean_absolute_difference_as_percent_of_the_mean_size": 0.9, "mean_absolute_difference_in_changes_between_members_as_percent_of_their_mean_size": 100.0}, "B2GP-PLYP-D3(BJ) against ωB97M-V": {"on_each_member's_sign": {"agree": 3, "disagree": 0}, "on_each_pair's_order": {"agree": 1, "disagree": 0, "too_close_to_tell": 2}, "mean_difference": 0.0767, "mean_absolute_difference_as_percent_of_the_mean_size": 1.9, "mean_absolute_difference_in_changes_between_members_as_percent_of_their_mean_size": 62.5}, "CCSD(T) against ωB97M-V": {"on_each_member's_sign": {"agree": 2, "disagree": 0}, "on_each_pair's_order": {"agree": 0, "disagree": 0, "too_close_to_tell": 1}, "mean_difference": -0.09, "mean_absolute_difference_as_percent_of_the_mean_size": 2.2, "mean_absolute_difference_in_changes_between_members_as_percent_of_their_mean_size": null}}}]}